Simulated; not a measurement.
{"formula": "BeCl2", "space_group": "Ibam", "property": "point defect", "of": {"defect": "O on Cl's site"}, "method": {"name": "r²SCAN+rVV10 supercell at one k-point, searched from several starting structures in PBEsol, corrected for its size, and set against HSE06's band edges", "program": "VASP 6.6.1, with our DFT code for the band edges and the permittivity, and pydefect 0.10.1 for the correction", "known_error": "Twenty-four acceptors' levels were 0.26 eV from measured ones on average, and mostly too deep; formation energies were 0.5 eV off for Schottky and Frenkel pairs, nearly all in halides, and a like calculation of neutral oxygen vacancies was 0.8 eV off."}, "notes": ["Charges from +1 to −1 were calculated, in a supercell of 48 atoms whose images lie 10.4 Å apart. There, at one mean-value k-point, away from Γ, VASP relaxed ten defect structures with PBEsol, and then, with r²SCAN+rVV10, the best at each charge that the defect held. A relaxation stops, often at its first step in the second functional, once it is predicted to gain under 4 meV more in the first or 8 meV in the second, and that gain is counted. One that runs out of steps may have up to 50 meV left. The size correction (after Kumagai and Oba) uses a static permittivity of 3.0 to 4.8 by axis.", "The remaining notes are on the crystal's structure and ground state.", "A real form can lie above another if it is made at high pressure or temperature. DFT can also misrank two forms, as r²SCAN puts rutile above anatase, and hcp Co above bcc.", "The gap of a halide in r²SCAN+rVV10 is typically 25 to 35% too narrow, by our tests."], "caution": "Some of these results are doubtful; see the notes after them.", "structure": {"cell": {"a": 5.155, "b": 9.693, "c": 5.204}, "sites": [["Be", "4a", 0, 0, 0.25], ["Cl", "8j", 0.2129, 0.1135, 0]], "relaxed_in": "r²SCAN+rVV10", "starting_structure": "a measured one from the Crystallography Open Database"}, "values": {"host_band_gap_eV": 7.85, "stable_charges": [1, 0, -1], "transition_levels": [{"charges": "+1/0", "above_valence_band_eV": 1.33, "below_conduction_band_eV": 6.52}, {"charges": "0/-1", "above_valence_band_eV": 2.6, "below_conduction_band_eV": 5.25}], "formation_energy_with_fermi_level_at_valence_band_top_eV": {"+1": 1.88, "0": 3.21, "-1": 5.82}, "formation_energy_with_fermi_level_in_mid_gap_eV": 1.89, "growth_for_these_energies": {"favours_the_defect": "most", "chemical_potentials_from_elements_at_0_K_eV": {"O": -3.37, "Cl": -1.2}, "in_equilibrium_with": ["Cl₂ gas at 1000 K and 1 bar", "solid BeO from the Materials Project"]}, "unpaired_electrons": {"+1": 0, "0": 1, "-1": 0}, "capture_of_a_carrier": {"charge_before": 0, "captures": "electron", "zero_phonon_line_eV": 5.25, "relaxation_energy_eV": 1.6, "mean_phonon_energy_meV": 68, "huang_rhys_factor": 23.7, "classical_barrier_to_nonradiative_capture_eV": 2.08, "emission_peak_if_radiative_eV": 3.65, "emission_width_at_300_K_eV": 0.83}}, "ground_state": {"method": "r²SCAN+rVV10", "program": "our DFT code", "energy_above_hull_meV_per_atom": 16, "magnetic_order": "none"}, "notes_on_the_results": {"notes": ["Aligned by the mean electrostatic potential, HSE06's valence-band top lies 0.63 eV below r²SCAN+rVV10's, and its conduction-band bottom 0.21 eV above r²SCAN+rVV10's, whose gap is 7.01 eV with the supercell's settings. Unless it is said below, a deep level stays put while those edges move, so its depth changes by that edge's shift.", "At a charge of −1, it has 2 Be at 1.47 Å, where Cl had 2 Be at 2.03 Å, and lies 0.4 Å off the site. At a charge of 0, with one unpaired electron and 96% of the atoms' spin on one O and one Cl, it has 2 Be at 1.50 Å, where Cl had 2 Be at 2.03 Å, and lies 0.9 Å off the site. At a charge of +1, it has 2 Be at 1.50 Å, where Cl had 2 Be at 2.03 Å, and lies 2.0 Å off the site, and one Cl atom has moved 0.8 Å away from the defect's site.", "At a charge of 0 the defect can capture an electron from the conduction-band bottom, which frees 5.25 eV. The atoms then move, by 2.8 amu^½ Å in mass-weighted distance, and give 1.60 eV to phonons, so the emission peaks at 3.65 eV. Of that relaxation, 0.17 eV is the correction for the cell's size, mostly for the ions' polarisation beyond it. The motion and its forces are only those within the cell. By the forces that set off that motion, the phonons' mean energy is 68 meV, and so the Huang–Rhys factor is 24. That makes the band 0.78 eV wide at half its height in the cold, and 0.83 eV at 300 K. The two states' parabolas cross 2.1 eV up, which is the classical barrier to capture without light. Any error in HSE06's gap passes into these energies. Stiff modes rule the phonons' mean energy, so the Huang–Rhys factor is a lower bound. The electron is taken from its band's edge, though by this method it first traps itself in this crystal, by 0.83 eV, which would lower the zero-phonon line by as much. In our tests in GaN, this method's emission peaks were 0.15 to 0.9 eV too low.", "Cl₂ and O₂ are taken as no richer than at 1000 K and 1 bar, and all else is at 0 K. With the Fermi level less than 2.03 eV below the conduction-band bottom its energy is below zero, so it would form until it had pushed the Fermi level back.", "At a charge of +1 it has moved so far that it is really an interstitial beside a vacancy. Only the nearest neighbours are listed, so longer bonds may be left out. HSE06 often makes so wide a gap too narrow, by a few tenths of an eV or, in the widest, by over 2 eV, so levels may lie further from one edge or both than is given, and one just inside the true gap may be missed. The edges' error also passes into the formation energies of charged states, and of those with a shallow or localised carrier.", "The remaining notes are on the crystal's structure and ground state.", "The crystal lies 16 meV per atom above another structure of this formula, a measured one (COD 1526854) in space group I4_1/acd."]}, "run_times": {"this_property": ["Our DFT code, r²SCAN single point, 2 runs (6 atoms): 5 s (75 k-points) and 6 s (300 k-points) on 4 vCPUs (AMD EPYC).", "Our DFT code, r²SCAN single point with band energies, 2 runs (6 atoms, 75 k-points): 5 s (bands at 11 k-points) and 6 s (bands at 96 k-points) on 4 vCPUs (AMD EPYC).", "Our DFT code, HSE06 single point with band energies (6 atoms, 48 k-points, bands at 2 k-points): 14 s on 16 vCPUs (Intel Xeon).", "Our DFT code, r²SCAN single point with band energies (6 atoms, 128 k-points, bands at 4 k-points): 6 s on 4 vCPUs (Intel Xeon).", "Our DFT code, r²SCAN DFPT Γ-point phonons, permittivity and Born charges with their ground state (6 atoms, 75 k-points, further k-points of its own for the field's response): 11 s on 4 vCPUs (AMD EPYC).", "pydefect, finite-size charge corrections, 11 runs: 2 to 3 s each on 4 vCPUs (Intel Xeon), summing to 26 s.", "Its runs, timed or not, include those on the perfect crystal, and any on an element, but not those behind its hull of competing phases."]}}